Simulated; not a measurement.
{"formula": "CaMg14MnO16", "space_group": "Pmmm", "property": "orbital make-up of the electronic states", "method": {"name": "r²SCAN+U (U = 1.7 eV on Mn), with Löwdin's projections of the states", "program": "our DFT code", "known_error": "In our tests on eleven compounds of Cr to Ni, VASP's U, which acts on other orbitals than our DFT code's, gave the d states 1 to 9 points more of the valence edge, in one made the lowest empty state another band's, and moved the d states' centre up by up to 0.4 eV and the anion's p down by up to 0.6 in the five where those were compared, while another choice of orbitals often changes a share by 10 to 60% of itself."}, "notes": ["Our DFT code projects the states on free atoms' orbitals, made orthogonal by Löwdin's method, and our own script averages over energy, so counts and shares are approximate.", "A shell's centre is the mean energy of the middle 80% of its filled states, over all its element's atoms, and its marks are the means around their 10% and 90% points. Its count includes its share of the bonds, so a formally empty shell has one too.", "What a shell has below the lowest energy that is counted, as in the 2s bands of N, O and F, is left out, so its count can be short.", "Energies are from the valence-band top, and states are counted down to −12 eV. A shell may have gaps between its marks, so its centre is a mean and needn't be a level. Weight in a distant band can pull a mark far out, and the centre too.", "The U lowers the filled states of the shell that it acts on and raises the empty ones, so these figures depend on its size.", "The shares of the highest filled and the lowest empty state are means over any states that are degenerate with them. Those within 0.3 eV can differ, since a flatter band nearby can outweigh that state.", "The empty d shell of Ca is projected on for the shares, and not for the counts.", "The d shell of Ca is wide enough to take in part of the neighbours' states, so its weight in the filled states can be too high.", "The remaining notes are on the crystal's structure and ground state.", "In our tests on oxides of divalent Mn or Ni, the gap in r²SCAN with a U was mostly too narrow, by up to 1.8 eV.", "r²SCAN+U can choose the wrong magnetic order, or give one to a crystal that really has none."], "caution": "Some of these results are doubtful; see the notes after them.", "values": {"filled_shells": {"Mn 3d": {"electrons_per_atom": 5.2, "centre_eV": -2.78, "lower_mark_eV": -5.8, "upper_mark_eV": -0.3}, "O 2p": {"electrons_per_atom": 5.5, "centre_eV": -4.25, "lower_mark_eV": -6.1, "upper_mark_eV": -3.0}}, "shares_within_0.3_eV_of_the_valence_band_top_percent": {"Mn 3d": 56, "O 2p": 38, "Ca 3d": 1, "the rest": 5}, "shares_within_0.3_eV_of_the_conduction_band_bottom_percent": {"O 2p": 3, "the rest": 96}, "shares_of_the_highest_filled_state_percent": {"Mn 3d": 55, "O 2p": 40, "Ca 3d": 1, "the rest": 5}, "shares_of_the_lowest_empty_state_percent": {"the rest": 99}}, "structure": {"cell": {"a": 4.288, "b": 8.53, "c": 8.538}, "sites": [["Ca", "1a", 0, 0, 0], ["Mg", "1e", 0, 0.5, 0], ["Mg", "1g", 0, 0.5, 0.5], ["Mg", "2o", 0.5, 0.2559, 0], ["Mg", "2p", 0.5, 0.2528, 0.5], ["Mg", "2s", 0.5, 0, 0.2541], ["Mg", "2t", 0.5, 0.5, 0.2506], ["Mg", "4u", 0, 0.2547, 0.2525], ["Mn", "1c", 0, 0, 0.5], ["O", "1b", 0.5, 0, 0], ["O", "1d", 0.5, 0, 0.5], ["O", "1f", 0.5, 0.5, 0], ["O", "1h", 0.5, 0.5, 0.5], ["O", "2m", 0, 0.2641, 0], ["O", "2n", 0, 0.2604, 0.5], ["O", "2q", 0, 0, 0.2575], ["O", "2r", 0, 0.5, 0.2512], ["O", "4v", 0.5, 0.2498, 0.2504]], "relaxed_in": "r²SCAN+U (U = 1.7 eV on Mn)", "starting_structure": "a calculated one from the Materials Project"}, "ground_state": {"method": "r²SCAN+U", "program": "our DFT code", "energy_above_hull_meV_per_atom": 47, "magnetic_order": "antiferromagnetic"}, "notes_on_the_results": {"notes": ["The rest of the states lies in shells that aren't named, such as most elements' outer s, or in no orbital, as between the atoms. At the conduction-band bottom it is so large that the named shells are a poor description. Most metals' empty p shells aren't projected on, so their neighbours' counts and shares take in part of that weight."]}, "run_times": {"this_property": ["Our DFT code, r²SCAN+U single point with density of states, 2 runs (64 atoms, 48 k-points, 448-point k-mesh for the density of states, spin-polarised): 2.5 to 3.8 min each on 16 vCPUs (AMD EPYC).", "Of these, the runs added for the analysis of the shells (methods run: r²SCAN+U) used 60 vCPU-minutes.", "Of these, the runs added for the analysis of the band edges (methods run: r²SCAN+U) used 40 vCPU-minutes.", "A calculation may also rest on runs that weren't added for it."]}}